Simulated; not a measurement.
{"formula": "CaEr2S4", "space_group": "Pnma", "property": "effective masses", "method": {"name": "r²SCAN without spin–orbit coupling or phonons, as the bare bands' conductivity masses, averaged over each edge's carriers at 300 K", "program": "Our DFT code and BoltzTraP2 26.3.1", "known_error": "We have no test with 4f electrons in the core, and in our tests against HSE06 with spin–orbit coupling, r²SCAN's mean masses were 8% off for the electrons of 12 semiconductors and 13% off for the holes of nine, which were mostly too light."}, "notes": ["A carrier's mass is the harmonic mean over directions.", "The distance to the next band is the least at one k-point, among the states within 0.1 eV of the edge.", "Real 4f levels, which are left out, can lie within the gap, and then take the place of a band edge.", "The remaining notes are on the crystal's structure and ground state.", "Er is calculated as trivalent, with its 4f electrons held in the core, so their moment and levels are left out. Its PAW file is pslibrary's, regenerated with an added f projector that was set by agreement with VASP.", "The gap in r²SCAN is typically 20 to 30% too narrow, by our tests."], "caution": "The crystal's structure or ground state is in some doubt; see the notes after the results.", "values": {"electron_mass_mₑ": 0.48, "electron_masses_by_direction_mₑ": {"along b": 0.27, "along a": 0.57, "along c": 1.2}, "electron_density_of_states_mass_mₑ": 0.56, "effective_density_of_conduction_states_at_300_K_per_cm3": 1.1e+19, "conduction_bottom_at": "Γ", "distance_to_the_next_conduction_band_eV": 0.27, "hole_mass_mₑ": 0.81, "hole_masses_by_direction_mₑ": {"along c": 0.36, "along a": 1.6, "along b": 2.8}, "hole_density_of_states_mass_mₑ": 1.3, "effective_density_of_valence_states_at_300_K_per_cm3": 3.7e+19, "valence_top_at": "Γ", "distance_to_the_next_valence_band_eV": 0.11}, "structure": {"cell": {"a": 12.871, "b": 3.861, "c": 13.034}, "sites": [["Ca", "4c", 0.1307, 0.25, 0.0828], ["Er", "4c", 0.3533, 0.25, 0.2975], ["Er", "4c", 0.3927, 0.25, 0.9168], ["S", "4c", 0.0301, 0.25, 0.8818], ["S", "4c", 0.2426, 0.25, 0.4739], ["S", "4c", 0.2825, 0.25, 0.7379], ["S", "4c", 0.4663, 0.25, 0.1177]], "relaxed_in": "r²SCAN", "starting_structure": "a calculated one from the Materials Project"}, "ground_state": {"method": "r²SCAN", "program": "our DFT code", "energy_above_hull_meV_per_atom": 0, "magnetic_order_without_4f_moments": "none"}, "notes_on_the_results": {"notes": ["The remaining notes are on the crystal's structure and ground state.", "Learned potentials relaxed some other structures of this formula and put them higher, and DFT didn't calculate them, so one may still be lower."]}, "run_times": {"this_property": ["Our DFT code, r²SCAN single point with band energies, 6 runs (28 atoms, 20 k-points): from 17 s (bands at 28 k-points) to 58 s (bands at 320 k-points) on 16 vCPUs (AMD EPYC), summing to 4.2 min.", "Our DFT code, r²SCAN single point with band energies (28 atoms, 20 k-points, bands at 1 k-point): 25 s on 4 vCPUs (AMD EPYC).", "BoltzTraP2, band interpolation and Boltzmann transport (28 atoms, 8 bands, 509 irreducible k-points): 9 s on 4 vCPUs (Intel Xeon).", "Together these used 69 vCPU-minutes."]}}